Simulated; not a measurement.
{"formula": "LuCu3Al2", "space_group": "Cmmm", "property": "electric field gradients and quadrupole couplings", "method": {"name": "r²SCAN", "program": "dft", "known_error": "In our tests on 74 crystals, 83 quadrupole couplings of various elements lay typically 10% from the measured ones, and within 25% four times in five, though small ones can be far off."}, "notes": ["The gradients are for atoms at rest. Vzz is the tensor's principal value of largest size. A coupling is the size of eQVzz/h, for the isotope's tabulated quadrupole moment Q (Stone, IAEA, INDC(NDS)-0833, 2021). A site's number counts its element's sites in the structure's order.", "Spin–orbit coupling is left out, which can move the gradients at and beside Lu. In our tests it moved some heavy elements' by next to nothing, and Bi's in Bi₂Se₃ by over half."], "caution": "Some of these results are doubtful; see the notes after them.", "structure": {"cell": {"a": 5.178, "b": 8.627, "c": 4.083}, "sites": [["Lu", "2a", 0, 0, 0], ["Cu", "2c", 0.5, 0, 0.5], ["Cu", "4i", 0, 0.3365, 0], ["Al", "4f", 0.25, 0.25, 0.5]], "relaxed_in": "r²SCAN", "starting_structure": "a guess, made by putting other elements into another crystal's structure, and relaxing or resizing it with learned potentials"}, "values": {"sites": {"Lu": {"Vzz_1e21_V_per_m2": 9.53, "asymmetry": 0.27, "isotope": "175Lu", "quadrupole_coupling_size_MHz": 804, "highest_NQR_line_MHz": 171}, "Cu1": {"Vzz_1e21_V_per_m2": -4.06, "asymmetry": 0.1, "Vzz_axis": "along c", "isotope": "63Cu", "quadrupole_coupling_size_MHz": 21.6, "highest_NQR_line_MHz": 10.8}, "Cu2": {"Vzz_1e21_V_per_m2": 2.55, "asymmetry": 0.73, "Vzz_axis": "along a", "isotope": "63Cu", "quadrupole_coupling_size_MHz": 13.6, "highest_NQR_line_MHz": 7.35}, "Al": {"Vzz_1e21_V_per_m2": 0.88, "asymmetry": 0.14, "isotope": "27Al", "quadrupole_coupling_size_MHz": 3.1, "highest_NQR_line_MHz": 0.927}}}, "ground_state": {"method": "r²SCAN", "program": "dft", "energy_above_hull_meV_per_atom": 0, "magnetic_order": "none"}, "notes_on_the_results": {"notes": ["By Löwdin's projections, Cu1's d orbitals hold 9.72 electrons, and dxy + dx²−y² − (dxz + dyz)/2 − dz² is −0.03, with z along the axis of Vzz; Cu2's d orbitals hold 9.71 electrons, and dxy + dx²−y² − (dxz + dyz)/2 − dz² is 0.00, with z along the axis of Vzz. These counts move charge from anions to cations, so they compare only between sites with like neighbours, and to about 0.03 electron. A positive imbalance makes Vzz more positive, but uneven p orbitals, which aren't counted, often outweigh it.", "At Lu and Al, a coarser mesh of k-points may change the gradient by up to a quarter, or by 0.04 × 10²¹ V/m² where it is small."]}, "run_times": {"this_property": ["r²SCAN single point with electric field gradients (6 atoms, 4,352 k-points): 95 s on 16 vCPUs (Intel Xeon).", "r²SCAN single point with electric field gradients (6 atoms, 2,048 k-points): 41 s on 4 vCPUs (AMD EPYC).", "r²SCAN single point (6 atoms, 1,000 k-points): 50 s on 4 vCPUs (Intel Xeon).", "Together these used 31 vCPU-minutes."]}}